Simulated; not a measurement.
{"formula": "BaCa2LaTe4", "space_group": "P2/m", "property": "Bader charges", "method": {"name": "r²SCAN+rVV10, with Bader's analysis of the density", "program": "our DFT code", "known_error": "In our tests on over 100 crystals, our DFT code's and VASP's mean charges of an element differed by 0.01 e in the median, and by about 0.3 e at most, in perchlorates, where our DFT code's match a calculation with all the electrons."}, "notes": ["A Bader charge is not an oxidation state: in a salt it's usually smaller, and in an alloy it also counts how the atoms share the space.", "Our own script averages the atoms' charges, and gives any maximum of the density on a bond between two like atoms of a non-metal or metalloid to those atoms.", "Electrons between the atoms, as in an electride, count as an atom's unless the density has a maximum there.", "The values leave out spin–orbit coupling."], "values": {"mean_charges_e": {"Ba": 1.31, "Ca": 1.45, "La": 1.62, "Te": -1.46}, "mean_basin_volumes_Å3": {"Ba": 27.7, "Ca": 15.1, "La": 25.6, "Te": 48.6}}, "structure": {"cell": {"a": 7.983, "b": 4.591, "c": 8.03, "beta": 109.2}, "sites": [["Ba", "1a", 0, 0, 0], ["Ca", "1e", 0.5, 0.5, 0], ["Ca", "1g", 0.5, 0, 0.5], ["La", "1f", 0, 0.5, 0.5], ["Te", "2m", 0.2634, 0, 0.7455], ["Te", "2n", 0.2698, 0.5, 0.2669]], "relaxed_in": "r²SCAN+rVV10", "starting_structure": "a calculated one from the Alexandria database"}, "ground_state": {"method": "r²SCAN+rVV10", "program": "our DFT code", "energy_above_hull_meV_per_atom": 53, "magnetic_order": "none"}, "run_times": {"this_property": ["Our DFT code, r²SCAN+rVV10 single point with Bader charges (8 atoms, 336 k-points): 18 s on 16 vCPUs (AMD EPYC)."]}}